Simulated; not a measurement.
{"formula": "GaAs", "space_group": "P6_3mc", "property": "point defect", "of": {"defect": "O on As's site"}, "method": {"name": "HSE06 supercell at one k-point, with the atoms held where r²SCAN left them after a search in PBEsol, and corrected for its size", "program": "VASP 6.6.1, with our DFT code for the band gap and the permittivities, and pydefect 0.10.1 for the correction", "known_error": "Twenty donors' levels were 0.13 eV from measured ones on average, but the eight deeper than 0.1 eV were 0.3 off and the worst 1.2."}, "notes": ["Charges from +1 to −3 were calculated, in a supercell of 48 atoms whose images lie 10.4 Å apart. There, at one mean-value k-point, away from Γ, VASP relaxed 20 defect structures with PBEsol, and then, with r²SCAN, the best at each charge that the defect held. A relaxation stops, often at its first step in the second functional, once it is predicted to gain under 4 meV more in the first or 8 meV in the second, and that gain is counted. One that runs out of steps may have up to 50 meV left. The size correction (after Kumagai and Oba) uses a static permittivity of 12.7 to 13.4 by axis.", "Only the nearest neighbours are listed, so longer bonds may be left out."], "values": {"host_band_gap_eV": 1.34, "stable_charges": [1, -1], "transition_levels": [{"charges": "+1/-1", "above_valence_band_eV": 1.03, "below_conduction_band_eV": 0.31}]}, "structure": {"cell": {"a": 3.994, "c": 6.587}, "sites": [["Ga", "2b", "1/3", "2/3", 0], ["As", "2b", "1/3", "2/3", 0.3739]], "relaxed_in": "r²SCAN", "starting_structure": "a calculated one from the Open Quantum Materials Database"}, "ground_state": {"method": "r²SCAN", "program": "our DFT code", "energy_above_hull_meV_per_atom": 11, "magnetic_order": "none"}, "notes_on_the_results": {"notes": ["VASP then ran HSE06 on four of the defect's structures and on the perfect cell, with the atoms held. Those are the states that were stable in r²SCAN or might become so, and the hybrid hasn't tested any other charge. The valence-band top is the perfect cell's highest level, moved by r²SCAN's step from its k-point to the true top, and the gap of 1.3 eV is HSE06's by our DFT code.", "As the Fermi level rises through the gap, the defect's charge goes from +1 to −1. (+1/−1) lies 1.03 eV above the valence-band top and 0.31 eV below the conduction-band bottom. It takes more than one electron at once (negative U), and there the charge 0 lies 0.11 eV higher.", "Counting from the valence-band top, the study from r²SCAN's energies, in the same gap, has (+1/−1) at 0.90 eV.", "At a charge of +1, it has 3 Ga at 2.02 Å, where As had 4 Ga at 2.45 Å (of which 1 Ga is now 3.35 Å away), and lies 0.4 Å off the site. At a charge of −1, it has 3 Ga at 2.00 Å, where As had 4 Ga at 2.45 Å (of which 1 Ga is now 2.78 Å away), and lies 0.7 Å off the site.", "The remaining notes are on the crystal's structure and ground state.", "The crystal lies 11 meV per atom above another structure of this formula, a measured one (COD 9008845) in space group F-43m.", "At its size, the gap in r²SCAN is typically 20 to 40% too narrow, by our tests, and can be under half the real one."]}, "run_times": {"this_property": ["Our DFT code, r²SCAN single point (4 atoms, 144 k-points): 5 s on 4 vCPUs (AMD EPYC).", "Our DFT code, HSE06 single point with band energies (4 atoms, 196 k-points, bands at 1 k-point): 20 s on 16 vCPUs (AMD EPYC).", "Our DFT code, r²SCAN single point with band energies (4 atoms, 320 k-points, bands at 4 k-points): 7 s on 4 vCPUs (AMD EPYC).", "Our DFT code, r²SCAN DFPT Γ-point phonons, permittivity and Born charges with their ground state (4 atoms, 320 k-points, 1,152-point k-mesh for the density and further k-points of its own for the field's response): 88 s on 4 vCPUs (AMD EPYC).", "pydefect, finite-size charge corrections, 23 runs: 2 to 3 s each on 4 vCPUs, summing to 53 s.", "Its runs, timed or not, include those on the perfect crystal, and the semilocal search for the defect's structures."]}}